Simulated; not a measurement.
{"formula": "Li5TaO5", "space_group": "C2/c", "property": "phonon spectrum", "method": {"name": "harmonic phonons by finite displacements in r²SCAN", "program": "The DFT code for the forces and phonopy 4.13 for the interpolation, with our own scripts for the force constants and sums", "known_error": "In our tests of r²SCAN on insulators without moments, the highest optical frequency at Γ, without any longitudinal shift, was typically 1.3% from the measured one (91 crystals) and the entropy at 298 K 1.2% (62), with nine in ten within about 6 and 4%, but one soft polar mode was 30% too low."}, "notes": ["The force constants are from frozen waves at 6 distinct wavevectors, on a superlattice that is at least 10 Å across.", "The LO–TO splitting is from Born charges and ε∞ found by perturbation theory with r²SCAN.", "The optical frequencies at Γ are without the shift of the longitudinal modes.", "The sums over the modes are given whether or not the crystal survives to each temperature, and leave out anharmonicity and thermal expansion.", "An instability between the calculated wavevectors could be missed, as could a weak one to a uniform strain.", "The Debye temperature is that of a Debye spectrum with the same mean frequency, and can lie far from the usual one, which rests on the sound waves.", "The dispersion's lines are in the reciprocal axes of the conventional cell, and run from Γ up to the wave that doubles the primitive cell. A point with * is interpolated, which is least sure for the lowest branches, and can make a real mode imaginary. At ζ = 0 the longitudinal modes have their shift for that direction.", "Wavevectors q are in the reciprocal axes of the conventional cell. After ≡ comes the shortest equivalent one.", "The values leave out spin–orbit coupling.", "The remaining notes are on the crystal's structure and ground state.", "In a wide-gap oxide of Ti, V, Nb, Ta, Mo or W, the gap in r²SCAN is typically 0 to 15% below the measured edge of absorption, by our tests."], "caution": "The crystal's structure or ground state is in some doubt; see the notes after the results.", "values": {"has_imaginary_modes": false, "highest_frequency_cm-1": 845, "optical_frequencies_at_gamma_cm-1": [71, 119, 132, 138, 145, 161, 201, 218, 224, 235, 237, 237, 246, 260, 263, 291, 295, 300, 313, 316, 316, 323, 325, 336, 353, 362, 363, 369, 378, 384, 386, 390, 399, 403, 404, 411, 422, 430, 433, 453, 464, 466, 468, 479, 485, 504, 508, 510, 520, 526, 530, 542, 570, 584, 606, 613, 620, 654, 721, 750, 770, 825, 832], "highest_longitudinal_frequency_at_gamma_cm-1": 845, "frequencies_at_zone_boundary_cm-1": {"q = (0, 0, 1/2)": [55, 55, 72, 72, 99, 99, 140, 140, 190, 190, 210, 210, 228, 228, 255, 255, 274, 274, 303, 303, 309, 309, 313, 313, 329, 329, 339, 339, 355, 355, 371, 371, 392, 392, 398, 398, 408, 408, 418, 418, 448, 448, 454, 454, 474, 474, 486, 486, 501, 501, 514, 514, 536, 536, 573, 573, 609, 609, 615, 615, 732, 732, 783, 783, 829, 829], "q = (1/2, 1/2, 0)": [59, 95, 96, 113, 130, 140, 141, 174, 198, 202, 216, 217, 226, 239, 241, 272, 276, 279, 280, 296, 298, 303, 306, 313, 329, 335, 336, 355, 360, 364, 374, 375, 384, 392, 393, 399, 406, 410, 421, 429, 442, 442, 447, 470, 479, 481, 483, 493, 500, 509, 511, 520, 525, 530, 548, 556, 579, 613, 621, 645, 690, 729, 746, 800, 834, 838], "q = (1, 0, 0) ≡ (0, 1, 0)": [70, 89, 101, 109, 124, 137, 143, 174, 187, 195, 197, 216, 228, 250, 256, 257, 258, 270, 276, 279, 300, 303, 311, 319, 320, 321, 336, 336, 357, 357, 366, 371, 378, 379, 384, 399, 402, 402, 422, 432, 444, 448, 460, 463, 469, 475, 476, 479, 502, 506, 535, 540, 541, 545, 558, 558, 577, 580, 617, 620, 671, 741, 752, 809, 839, 844], "q = (1/2, 1/2, 1/2)": [78, 86, 103, 104, 132, 140, 154, 169, 186, 195, 207, 218, 227, 239, 258, 270, 272, 278, 283, 288, 290, 297, 305, 317, 332, 342, 349, 357, 358, 361, 364, 377, 381, 389, 394, 401, 408, 416, 424, 428, 433, 438, 464, 468, 472, 484, 486, 497, 497, 505, 510, 516, 526, 532, 558, 568, 574, 577, 634, 657, 677, 732, 741, 806, 836, 837], "q = (1, 0, 1/2) ≡ (0, 1, 1/2)": [91, 91, 97, 97, 138, 138, 151, 151, 194, 194, 211, 211, 235, 235, 254, 254, 257, 257, 295, 295, 298, 298, 311, 311, 318, 318, 347, 347, 353, 353, 365, 365, 379, 379, 388, 388, 402, 402, 423, 423, 438, 438, 460, 460, 472, 472, 491, 491, 508, 508, 536, 536, 541, 541, 560, 560, 580, 580, 619, 619, 692, 692, 792, 792, 841, 841]}, "dispersion_cm-1": {"(ζ, 0, 0)": {"ζ = 0": [0, 0, 0, 71, 119, 132, 145, 145, 161, 202, 218, 224, 235, 237, 237, 260, 260, 263, 295, 300, 304, 313, 316, 318, 325, 330, 336, 353, 362, 363, 369, 384, 384, 390, 398, 403, 403, 404, 411, 422, 430, 449, 453, 464, 468, 479, 485, 500, 504, 508, 510, 524, 530, 542, 570, 572, 606, 613, 620, 627, 721, 750, 769, 770, 825, 832], "ζ = 1/2*": [79, 100, 104, 115, 123, 123, 156, 167, 169, 201, 218, 229, 234, 239, 250, 258, 274, 282, 286, 289, 300, 309, 312, 314, 325, 336, 343, 350, 354, 366, 373, 374, 387, 389, 392, 399, 402, 408, 428, 435, 438, 445, 457, 460, 464, 472, 483, 498, 503, 512, 513, 522, 525, 532, 549, 559, 579, 615, 620, 643, 689, 729, 761, 790, 832, 837], "ζ = 1": [70, 89, 101, 109, 124, 137, 143, 174, 187, 195, 197, 216, 228, 250, 256, 257, 258, 270, 276, 279, 300, 303, 311, 319, 320, 321, 336, 336, 357, 357, 366, 371, 378, 379, 384, 399, 402, 402, 422, 432, 444, 448, 460, 463, 469, 475, 476, 479, 502, 506, 535, 540, 541, 545, 558, 558, 577, 580, 617, 620, 671, 741, 752, 809, 839, 844]}, "(0, ζ, 0)": {"ζ = 0": [0, 0, 0, 71, 119, 132, 138, 145, 161, 201, 218, 224, 235, 237, 246, 249, 263, 265, 291, 295, 303, 313, 316, 316, 323, 325, 336, 353, 363, 369, 378, 381, 384, 386, 390, 399, 403, 404, 422, 429, 433, 453, 464, 466, 468, 479, 485, 493, 504, 510, 520, 526, 530, 533, 542, 584, 585, 606, 613, 633, 654, 721, 770, 813, 832, 845], "ζ = 1/2*": [54, 68, 85, 90, 119, 125, 148, 169, 171, 187, 210, 219, 222, 236, 254, 261, 263, 264, 276, 284, 294, 306, 317, 319, 324, 329, 339, 350, 353, 363, 366, 372, 377, 387, 391, 403, 404, 410, 415, 429, 442, 451, 462, 465, 470, 475, 480, 492, 503, 513, 525, 530, 537, 541, 545, 577, 580, 599, 613, 618, 660, 731, 762, 812, 838, 843], "ζ = 1": [70, 89, 101, 109, 124, 137, 143, 174, 187, 195, 197, 216, 228, 250, 256, 257, 258, 270, 276, 279, 300, 303, 311, 319, 320, 321, 336, 336, 357, 357, 366, 371, 378, 379, 384, 399, 402, 402, 422, 432, 444, 448, 460, 463, 469, 475, 476, 479, 502, 506, 535, 540, 541, 545, 558, 558, 577, 580, 617, 620, 671, 741, 752, 809, 839, 844]}, "(0, 0, ζ)": {"ζ = 0": [0, 0, 0, 71, 119, 132, 142, 145, 161, 202, 218, 224, 235, 237, 237, 259, 260, 263, 295, 300, 301, 313, 316, 318, 325, 330, 336, 353, 362, 363, 369, 382, 384, 390, 396, 403, 404, 411, 422, 422, 430, 450, 453, 464, 467, 468, 479, 485, 504, 508, 510, 521, 530, 542, 570, 577, 606, 606, 613, 620, 721, 750, 770, 788, 825, 832], "ζ = 1/4*": [29, 37, 53, 69, 105, 123, 141, 142, 172, 203, 210, 221, 223, 236, 243, 262, 266, 271, 296, 297, 306, 314, 318, 319, 325, 327, 334, 352, 358, 359, 366, 378, 390, 391, 393, 402, 408, 409, 419, 419, 439, 452, 455, 457, 469, 474, 481, 486, 503, 506, 509, 519, 532, 540, 571, 576, 607, 607, 613, 619, 724, 743, 776, 787, 826, 831], "ζ = 1/2": [55, 55, 72, 72, 99, 99, 140, 140, 190, 190, 210, 210, 228, 228, 255, 255, 274, 274, 303, 303, 309, 309, 313, 313, 329, 329, 339, 339, 355, 355, 371, 371, 392, 392, 398, 398, 408, 408, 418, 418, 448, 448, 454, 454, 474, 474, 486, 486, 501, 501, 514, 514, 536, 536, 573, 573, 609, 609, 615, 615, 732, 732, 783, 783, 829, 829]}}, "density_of_states": {"bin_width_cm-1": 50, "percent_of_modes": [0, 4, 6, 4, 8, 9, 10, 12, 10, 10, 9, 5, 3, 2, 2, 2, 4]}, "mean_frequency_cm-1": 396, "mean_frequency_by_element_cm-1": {"Li": 402, "Ta": 188, "O": 431}, "debye_temperature_of_the_mean_frequency_K": 759, "widest_gap_cm-1": 12, "branch_groups": [{"branches": 64, "range_cm-1": [0, 813], "kinetic_energy_percent": {"Li": 47, "O": 44}}, {"branches": 2, "range_cm-1": [825, 845], "kinetic_energy_percent": {"O": 94}}], "zero_point_energy_meV_per_atom": 73.6, "vibrational_free_energy_meV_per_atom": {"50 K": 73, "100 K": 73, "200 K": 66, "298 K": 53, "600 K": -22, "1000 K": -177}, "vibrational_entropy_J_per_K_mol_atoms": {"50 K": 0.8, "100 K": 3.1, "200 K": 9.7, "298 K": 16.1, "600 K": 30.7, "1000 K": 42.8}, "isochoric_heat_capacity_J_per_K_mol_atoms": {"50 K": 1.7, "100 K": 5.7, "200 K": 13.7, "298 K": 18.3, "600 K": 22.9, "1000 K": 24.1}, "isochoric_specific_heat_at_298_K_J_per_g_K": 0.679, "mean_on_site_force_constant_N_per_m": {"Li": 72, "Ta": 712, "O": 218}, "rms_displacement_along_one_axis_at_298_K_Å": {"Li": 0.111, "Ta": 0.065, "O": 0.093}, "rms_displacement_along_one_axis_at_0_K_Å": {"Li": 0.082, "Ta": 0.028, "O": 0.059}, "rms_displacement_by_axis_at_298_K_Å": {"Li": {"a": 0.106, "b": 0.118, "c": 0.106}, "Ta": {"a": 0.064, "b": 0.065, "c": 0.064}, "O": {"a": 0.089, "b": 0.101, "c": 0.087}}}, "structure": {"cell": {"a": 5.664, "b": 9.209, "c": 8.971, "beta": 104.5}, "sites": [["Li", "4e", 0, 0.1703, 0.25], ["Li", "8f", 0.1243, 0.3256, 0.0601], ["Li", "8f", 0.1583, 0.1148, 0.5415], ["Ta", "4e", 0, 0.5875, 0.25], ["O", "4e", 0, 0.3855, 0.25], ["O", "8f", 0.1586, 0.3312, 0.6061], ["O", "8f", 0.1871, 0.1127, 0.0883]], "relaxed_in": "r²SCAN", "starting_structure": "a calculated one from the Materials Project"}, "ground_state": {"method": "r²SCAN", "program": "dft", "energy_above_hull_meV_per_atom": 42, "magnetic_order": "none"}, "notes_on_the_results": {"notes": ["The zone's boundary is listed only where a wave doubles the cell. The softest mode there has 62% of its kinetic energy on Ta and 30% on O, and moves the atoms mostly along a. O moves furthest.", "The remaining notes are on the crystal's structure and ground state.", "Another structure of this formula, one from the Materials Project in space group C2/m, lies 38 meV per atom below the crystal."]}, "run_times": {"this_property": ["r²SCAN single point (22 atoms, 64 k-points): 15 s on 4 vCPUs (AMD EPYC).", "r²SCAN single point, 157 runs: from 7 s (22 atoms, 64 k-points) to 41 s (44 atoms, 32 k-points) on 16 vCPUs, summing to 40 min.", "r²SCAN DFPT permittivity and Born charges with their ground state (22 atoms, 45 k-points, further k-points of its own for the field's response): 13 s on 16 vCPUs (AMD EPYC).", "phonopy, phonon spectrum and thermal properties from given force constants (22 atoms): 21 s on 4 vCPUs (Intel Xeon).", "phonopy, phonon density of states from given force constants (22 atoms): 8 s on 4 vCPUs (Intel Xeon).", "phonopy, phonon dispersion from given force constants (22 atoms): 2 s on 4 vCPUs (Intel Xeon).", "Together these used 11 vCPU-hours."]}}